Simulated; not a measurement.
{"formula": "K2AuTaS4", "space_group": "Fddd", "property": "relaxed structure and formation energy", "method": {"name": "r²SCAN+rVV10", "program": "dft"}, "notes": ["A learned potential took the relaxation's first steps, and DFT finished it. No distortion of lower symmetry was looked for, except any that an order of spins or orbitals brings, so the crystal may be unstable against one.", "The values with spin–orbit coupling rest on a further run, with no atom moved. All the others leave it out.", "The hull is built from a list of measured and predicted phases of these elements, in the same method. Most of those were relaxed by a learned potential and then loosely by DFT, which in a few left the potential's cell as it was.", "In our tests the cohesive energies of 22 transition metals missed by 0.4 eV per atom on average, and a compound carries its elements' errors in proportion.", "The formation energy is relative to bcc K, fcc Au, bcc Ta and orthorhombic S₈.", "Our list of phases has no other structure of this formula, so none was compared.", "The gap in r²SCAN+rVV10 is typically 20 to 30% too narrow, by our tests."], "structure": {"origin_choice": 2, "cell": {"a": 5.795, "b": 13.072, "c": 22.484}, "sites": [["K", "16g", 0.125, 0.125, 0.443], ["Au", "8a", 0.125, 0.125, 0.125], ["Ta", "8b", 0.125, 0.125, 0.625], ["S", "32h", 0.0923, 0.2699, 0.9344]], "relaxed_in": "r²SCAN+rVV10", "before_relaxation": {"source": "a calculated one, made by putting other elements into a structure from the Materials Project or the Crystallography Open Database and relaxing it with the learned potential PET-OMat", "space_group": "Fddd", "origin_choice": 2, "cell": {"a": 5.873, "b": 13.466, "c": 23.269}, "sites": [["K", "16g", 0.125, 0.125, 0.4443], ["Au", "8a", 0.125, 0.125, 0.125], ["Ta", "8b", 0.125, 0.125, 0.625], ["S", "32h", 0.0912, 0.2727, 0.9329]]}}, "values": {"formation_energy_eV_per_atom": -1.128, "energy_above_hull_meV_per_atom": 36, "cohesive_energy_eV_per_atom": 4.42, "band_gap_eV": 2.44, "gap_is_direct": false, "least_direct_gap_eV": 2.48, "density_g_per_cm3": 4.56, "volume_Å3_per_atom": 26.61, "magnetic_order": "none", "formation_energy_with_spin_orbit_eV_per_atom": -1.125, "band_gap_with_spin_orbit_eV": 2.4, "least_direct_gap_with_spin_orbit_eV": 2.42, "dimensions_of_bonding": 3, "is_polar": false, "nearest_neighbours_Å": {"Ta–S": 2.29, "Au–S": 2.52, "K–S": 3.31}, "neighbours": {"K": "8 S at 3.31 to 3.63 Å", "Au": "4 S at 2.52 Å and 2 Ta at 2.90 Å [AuS₄ tetrahedron, angles 99 to 116°]", "Ta": "4 S at 2.29 Å and 2 Au at 2.90 Å [TaS₄ tetrahedron, angles 106 to 113°]", "S": "1 Ta at 2.29 Å, 1 Au at 2.52 Å (Ta–S–Au 74°) and 4 K at 3.31 to 3.63 Å"}, "shortest_distances_of_other_pairs_Å": {"K–Au": 3.89, "K–Ta": 3.89}, "lowest_mixture_of_other_formulas": [{"formula": "K3TaS4", "space_group": "Pnma", "share_of_atoms": 0.5, "formation_energy_eV_per_atom": -1.481, "structure_is_from": "the Materials Project"}, {"formula": "KTaS3", "space_group": "Pnma", "share_of_atoms": 0.312, "formation_energy_eV_per_atom": -1.32, "structure_is_from": "our own calculations"}, {"formula": "AuS", "space_group": "C2/m", "share_of_atoms": 0.125, "formation_energy_eV_per_atom": -0.089, "structure_is_from": "our own calculations"}, {"formula": "Au", "share_of_atoms": 0.062}], "energy_above_that_mixture_meV_per_atom": 36}, "notes_on_the_results": {"notes": ["Through its 4 S, Au shares edges with 2 Ta. Through its 4 S, Ta shares edges with 2 Au. That count leaves out K.", "No moments survive from a start with parallel spins.", "The band gap is indirect, from a point near k = (0.49, 0, 0) to Γ. The least direct gap lies at a point near k = (0.49, 0, 0). Here k is in the reciprocal axes of the conventional cell."], "on_the_method": {"known_error": "On compounds with a large volume per atom in our tests, it missed measured formation enthalpies by 0.06 eV per atom and volumes by 1.7% on average. Its competing phases and elements may have used any of our builds. Put on one zero, their energies agreed within 0.13 meV per atom in nine of ten, but about one magnetic run in fifty ended in another state."}}, "run_times": {"relaxation_and_ground_state": ["The learned potential PET-MAD, first guess at the structure, which DFT may not use (16 atoms): 16 s on 4 vCPUs (AMD EPYC).", "r²SCAN+rVV10 single point, 2 runs (16 atoms, 20 k-points): 22 s and 41 s (spin-polarised) on 4 vCPUs (Intel Xeon).", "r²SCAN+rVV10 single point (16 atoms, 120 k-points): 5 s on 16 vCPUs (AMD EPYC).", "r²SCAN+rVV10 relaxation (16 atoms, 20 k-points, 5 steps): 5 s on 16 vCPUs (AMD EPYC).", "r²SCAN+rVV10 single point with band energies, 3 runs (16 atoms, 20 k-points): from 5 s (bands at 42 k-points) to 12 s (bands at 44 k-points) on 16 vCPUs, summing to 23 s.", "r²SCAN+rVV10+SOC single point with band energies (16 atoms, 20 k-points, bands at 9 k-points): 7 s on 16 vCPUs (AMD EPYC).", "Together these used 16 vCPU-minutes."]}}